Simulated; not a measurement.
{"formula": "Y2NiAl4Ge2", "space_group": "I4/mmm", "property": "electric field gradients and quadrupole couplings", "method": {"name": "r²SCAN", "program": "our DFT code", "known_error": "In our tests on 74 crystals, 83 quadrupole couplings of various elements lay typically 10% from the measured ones, and within 25% four times in five, though small ones can be far off."}, "notes": ["The gradients are for atoms at rest. Vzz is the tensor's principal value of largest size. A coupling is the size of eQVzz/h, for the isotope's tabulated quadrupole moment Q (Stone, IAEA, INDC(NDS)-0833, 2021).", "The gradient at Ni is less sure than the known error says. In our repeats of gradients over 0.3 × 10²¹ V/m² that passed our other checks, our DFT code's and VASP's sizes differed by over a quarter at 17 of 48 sites of Ni and 12 of 44 of Ir, against 4% of all others."], "caution": "Some of these results are doubtful; see the notes after them.", "values": {"sites": {"Y": {"Vzz_1e21_V_per_m2": 2.16, "asymmetry": 0.0}, "Ni": {"Vzz_1e21_V_per_m2": 2.09, "asymmetry": 0.0, "isotope": "61Ni", "quadrupole_coupling_size_MHz": 8.18, "highest_NQR_line_MHz": 4.09}, "Al": {"Vzz_1e21_V_per_m2": 3.36, "asymmetry": 0.64, "Vzz_axis": "at right angles to c", "isotope": "27Al", "quadrupole_coupling_size_MHz": 11.9, "highest_NQR_line_MHz": 3.35}, "Ge": {"Vzz_1e21_V_per_m2": 2.4, "asymmetry": 0.0, "isotope": "73Ge", "quadrupole_coupling_size_MHz": 11.4, "highest_NQR_line_MHz": 1.9}}}, "structure": {"cell": {"a": 4.128, "c": 19.343}, "sites": [["Y", "4e", 0, 0, 0.1864], ["Ni", "2a", 0, 0, 0], ["Al", "8g", 0, 0.5, 0.0669], ["Ge", "4e", 0, 0, 0.3387]], "relaxed_in": "r²SCAN", "starting_structure": "a guess, made by putting other elements into another crystal's structure, and relaxing or resizing it with learned potentials"}, "ground_state": {"method": "r²SCAN", "program": "our DFT code", "energy_above_hull_meV_per_atom": 0, "magnetic_order": "none"}, "notes_on_the_results": {"notes": ["By Löwdin's projections, Al's p orbital along the axis of Vzz holds 0.58 electrons, and the two across it 0.79 each on average. These counts move charge from anions to cations, so they compare only between sites with like neighbours, and to about 0.03 electron. In our tests such counts followed large changes of a gradient, but not always those of about 10%.", "At Y, Ni and Ge, a coarser mesh of k-points may change the gradient by up to a quarter, or by 0.04 × 10²¹ V/m² where it is small."]}, "run_times": {"this_property": ["Our DFT code, r²SCAN single point with electric field gradients (9 atoms, 2,352 k-points): 12 s on 16 vCPUs (AMD EPYC).", "Our DFT code, r²SCAN single point with electric field gradients (9 atoms, 1,152 k-points): 21 s on 4 vCPUs (AMD EPYC).", "Our DFT code, r²SCAN single point (9 atoms, 576 k-points): 19 s on 4 vCPUs (AMD EPYC).", "Together these used 5.9 vCPU-minutes."]}}